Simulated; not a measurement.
{"formula": "K2Cd(CN)4", "space_group": "Fd-3m", "property": "the elastic constants, and the bulk, shear and Young's moduli", "method": {"name": "small strains, starting from the crystal as relaxed in rVV10", "program": "VASP 6.6.1", "run_in": "rVV10", "as_run": ["VASP strained the relaxed crystal, in rVV10."], "in_general": "The cell is strained slightly along each independent direction, its atoms are relaxed, and the elastic constants are read from the stresses, in the ground state's own method and magnetic order. The moduli are Hill's means for a dense polycrystal at 0 K. They say how a perfect crystal gives at first, and nothing of when it yields or breaks. Our DFT code, VASP or ABINIT gives the forces and stresses, and our own scripts fit the constants to them. Outside our DFT code they also relax the atoms, and they correct VASP's stress for its cutoff."}, "notes": ["VASP strained the relaxed crystal, in rVV10."], "values": {"bulk_modulus_in_GPa": 19, "shear_modulus_in_GPa": 2, "Young's_modulus_in_GPa": 6}, "structure": {"origin_choice": 2, "cell": {"a": 12.8}, "sites": [["K", "16c", 0, 0, 0], ["Cd", "8b", 0.375, 0.375, 0.375], ["C", "32e", 0.2748, 0.2748, 0.2748], ["N", "32e", 0.2221, 0.2221, 0.2221]], "relaxed_in": "rVV10", "starting_structure": "a calculated one from the Materials Project"}, "notes_on_the_results": {"notes": ["Elastic constants in GPa (atoms relaxed under strains of about 1%): C₁₁ = 22.8, C₁₂ = 16.5, C₄₄ = 1.7.", "A polycrystal, by Hill's mean: bulk modulus 18.6 GPa, shear modulus 2.2 GPa, Young's modulus 6.2 GPa, Poisson's ratio 0.44."]}, "run_times": {"this_calculation": ["The learned potential PET-OMat, finite-difference Hessian to precondition DFT's relaxation, 3 runs (22 atoms): 7 to 10 s each on 4 vCPUs (AMD EPYC), summing to 24 s.", "VASP, rVV10 relaxation in a fixed cell for the elastic constants, 3 runs (22 atoms, 4×4×4 k-mesh): from 2.2 min (2 steps) to 17 min (6 steps) on 32 vCPUs, summing to 27 min.", "Together these used 15 vCPU-hours."]}}